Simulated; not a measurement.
{"formula": "Sc5Au6Al", "space_group": "Immm", "property": "orbital make-up of the electronic states", "method": {"name": "r²SCAN, with Löwdin's projections of the states", "program": "our DFT code", "known_error": "In our tests on 61 crystals, our DFT code and VASP agreed within 0.05 eV on a centre and 1 point on a share nine times in ten, but another choice of orbitals often changes a share by 10 to 60% of itself, and typically moves a centre by 0.1 eV, or by 0.3 for an early metal's d and 0.7 for a metal's p."}, "notes": ["Our DFT code projects the states on free atoms' orbitals, made orthogonal by Löwdin's method, and our own script averages over energy, so counts and shares are approximate.", "A shell's centre is the mean energy of the middle 80% of its filled states, over all its element's atoms, and its marks are the means around their 10% and 90% points. Its count includes its share of the bonds, so a formally empty shell has one too.", "Energies are from the Fermi level, and states are counted down to −12 eV, or −17 for Sc 3d and Al 3p. A shell may have gaps between its marks, so its centre is a mean and needn't be a level. Weight in a distant band can pull a mark far out, and the centre too.", "Densities of states are of both spins, and are converged to about 5%, except beside narrow peaks and in dips. Those at the Fermi level are averaged over about 0.1 eV, so beside a steep edge they take in its tail.", "The rest of the states lies in shells that aren't named, such as most elements' outer s, or in no orbital, as between the atoms. Most metals' empty p shells aren't projected on, so their neighbours' counts and shares take in part of that weight.", "The d shell of Sc is wide enough to take in part of the neighbours' states, so its weight in the filled states and at the Fermi level can be too high.", "These states are calculated without spin–orbit coupling, which would split Au 5d."], "structure": {"cell": {"a": 4.677, "b": 6.829, "c": 14.071}, "sites": [["Sc", "2a", 0, 0, 0], ["Sc", "4i", 0, 0, 0.3273], ["Sc", "4j", 0.5, 0, 0.1681], ["Au", "4h", 0, 0.2437, 0.5], ["Au", "8l", 0, 0.2698, 0.1547], ["Al", "2d", 0.5, 0, 0.5]], "relaxed_in": "r²SCAN", "starting_structure": "a calculated one from the Alexandria database"}, "values": {"filled_shells": {"Sc 3d": {"electrons_per_atom": 1.9, "centre_eV": -2.39, "lower_mark_eV": -6.0, "upper_mark_eV": -0.2}, "Au 5d": {"electrons_per_atom": 9.6, "centre_eV": -5.24, "lower_mark_eV": -6.2, "upper_mark_eV": -4.0}, "Al 3p": {"electrons_per_atom": 2.7, "centre_eV": -3.79, "lower_mark_eV": -7.0, "upper_mark_eV": -0.5}}, "states_at_the_fermi_level_per_eV_per_atom": 0.52, "mean_states_per_eV_per_atom_in_ranges_from_the_fermi_level": {"−1.5 to 0 eV": 0.52, "−0.3 to 0 eV": 0.59, "0 to 0.3 eV": 0.47, "0 to 1.5 eV": 0.86}, "shares_at_the_fermi_level_percent": {"Sc 3d": 61, "Au 5d": 8, "Al 3p": 8, "the rest": 24}, "states_at_the_fermi_level_per_eV_per_atom_of_its_element": {"Sc 3d": 0.76, "Au 5d": 0.082, "Al 3p": 0.48}}, "ground_state": {"method": "r²SCAN", "program": "our DFT code", "energy_above_hull_meV_per_atom": 49, "magnetic_order": "none"}, "notes_on_the_results": {"notes": ["Within 1.5 eV of the Fermi level the density of states, per eV and atom and averaged over about 0.1 eV, is highest (1.45) at +0.85 eV. Within 1.5 eV of the Fermi level it is lowest (0.29) at the lower end of that range."]}, "run_times": {"this_property": ["Our DFT code, r²SCAN single point with density of states (12 atoms, 8×8×8 k-mesh, 15×15×15 k-mesh for the density of states): 44 s on 16 vCPUs (AMD EPYC)."]}}